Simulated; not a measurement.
{"formula": "Cs4NaNp3O12", "space_group": "I4/mmm", "property": "Mössbauer parameters", "of": {"nucleus": "237Np"}, "method": {"name": "r²SCAN", "program": "dft", "known_error": "In our tests its isomer shifts missed 6 measured ones by 6 mm/s on average, of a range of 92."}, "notes": ["The parameters are for atoms at rest. They are calculated with harder PAW data than usual. Velocities are for the γ ray of 59.54 keV. They are calculated without the U, on the structure and in the magnetic order that r²SCAN+U gave. The coupling is eQVzz, for the ground level's tabulated quadrupole moment Q of +3886 mb (Stone, IAEA, INDC(NDS)-0833, 2021). A site's number counts its element's sites in the structure's order.", "The isomer shift is against NpAl₂, from the density at the nucleus by a straight line that is fitted to the measured shifts of 6 sites. So few sites, of which only one is in a metal, make the known error itself unsure. The one of Np(VI) was missed by 16 mm/s when it was left out of the fit. We haven't compared this nucleus's calculated couplings with measured ones.", "Spin–orbit coupling is left out, which can move the gradients at and beside Np. In our tests it moved some heavy elements' by next to nothing, and Bi's in Bi₂Se₃ by over half.", "The gradients are those of the magnetic state, whose order, uneven filling of the orbitals or slight distortion can give a site a gradient or an asymmetry that the structure's symmetry forbids.", "The remaining notes are on the crystal's structure and ground state.", "The ground state's moments on neptunium are the spins alone, without the orbital moments that spin–orbit coupling brings. The real moments on neptunium, and their order, may be quite different, or they may vanish.", "With spin–orbit coupling a gap in r²SCAN+U is usually too narrow, so it needn't be nearer the real one than the gap without.", "r²SCAN+U can choose the wrong magnetic order, or give one to a crystal that really has none.", "With a U, an order of the f orbitals can distort a crystal far more than it really does."], "caution": "The crystal's structure or ground state is in some doubt; see the notes after the results.", "structure": {"cell": {"a": 8.862, "c": 8.817}, "sites": [["Cs", "8f", 0.25, 0.25, 0.25], ["Na", "2a", 0, 0, 0], ["Np", "2b", 0, 0, 0.5], ["Np", "4c", 0, 0.5, 0], ["O", "4d", 0, 0.5, 0.25], ["O", "4e", 0, 0, 0.2889], ["O", "8i", 0.291, 0, 0], ["O", "8j", 0.2592, 0.5, 0]], "relaxed_in": "r²SCAN+U (U = 1 eV on Np)", "starting_structure": "a calculated one from the Alexandria database"}, "values": {"sites": {"Np1": {"isomer_shift_mm_per_s": -78, "quadrupole_coupling_mm_per_s": null}, "Np2": {"isomer_shift_mm_per_s": -54, "quadrupole_coupling_mm_per_s": null}}, "mean_isomer_shift_mm_per_s": -62}, "ground_state": {"method": "r²SCAN+U", "program": "dft", "energy_above_hull_meV_per_atom": 15, "magnetic_order": "antiferromagnetic"}, "notes_on_the_results": {"notes": ["At Np1 the calculation gives a quadrupole coupling eQVzz of +169.86 mm/s, from Vzz = +86.8 along c (towards a neighbouring O) and η = 0, with Vzz in 10²¹ V/m².", "At Np2 the calculation gives a quadrupole coupling eQVzz of +130.78 mm/s, from Vzz = +66.8 at right angles to c (towards a neighbouring O) and η = 0.25, with Vzz in 10²¹ V/m².", "No quadrupole coupling is given as a value, since the f shell may be partly filled, and this calculation can't be relied on for which of its orbitals are filled.", "No hyperfine field is given, since at Np it usually comes mostly from the 5f electrons' orbital moment, which needs spin–orbit coupling.", "The remaining notes are on the crystal's structure and ground state.", "The crystal's relaxation began in space group Im-3m with 20 atoms in the primitive cell, and didn't keep that symmetry.", "The electrons with a U may settle in several states, and this is the lowest that a search found in this cell."]}, "run_times": {"this_property": ["r²SCAN single point (20 atoms, 3×3×3 k-mesh, spin-polarised): 60 s on 4 vCPUs (Intel Xeon).", "r²SCAN single point (20 atoms, 5×5×5 k-mesh, spin-polarised): 50 s on 16 vCPUs (Intel Xeon).", "r²SCAN single point with electric field gradients (20 atoms, 5×5×5 k-mesh, spin-polarised, 800 eV cutoff): 2.7 min on 16 vCPUs (Intel Xeon).", "Together these used 61 vCPU-minutes."]}}